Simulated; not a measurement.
{"formula": "Ag6ZnF12", "space_group": "R-3", "property": "magnetic ground state among collinear orders", "method": {"name": "r²SCAN", "program": "dft", "known_error": "On oxides and halides that come out as metals without a U in our tests, it told rightly whether a magnet has a net moment or is an antiferromagnet in 25 of 44, and gave moments to 32 of 38 that have no magnetic order. Its competing phases and elements may have used one too. Put on one zero, their energies agreed within 0.13 meV per atom in nine of ten, but about one magnetic run in fifty ended in another state."}, "notes": ["The moments are spins alone, and a site's is that within a sphere whose radius is about 0.4 of its atom's shortest bond.", "A label such as F1 counts that element's sites, in the structure's order.", "Without a U, r²SCAN can turn an insulating oxide or halide with moments into a metal.", "r²SCAN can give a metal moments that are too large, or that the real one lacks, and can choose the wrong order."], "caution": "Some of these results are doubtful; see the notes after them.", "structure": {"cell": {"a": 10.129, "c": 9.11}, "sites": [["Ag", "18f", 0.0535, 0.2564, 0.6562], ["Zn", "3a", 0, 0, 0], ["F", "18f", 0.0196, 0.2379, 0.4088], ["F", "18f", 0.0432, 0.1853, 0.8817]], "relaxed_in": "r²SCAN", "starting_structure": "a calculated one from the Alexandria database"}, "values": {"magnetic_order": "ferromagnetic", "kind_of_order_is_decided_in_this_method": true, "net_moment_μB_per_formula_unit": 4.0, "magnetisation_T": 0.17, "site_moments_μB": {"Ag": 0.41, "Zn": 0.04, "F1": 0.16, "F2": 0.08}, "spin_polarisation_at_fermi_level_percent": -100, "whole_band_gap_of_the_insulating_spin_eV": 2.81, "list_of_orders": [{"order": "parallel spins", "energy_meV_per_magnetic_atom": 0}, {"order": "spins opposed in none of the Ag–Ag pairs at 3.63 Å and 1/3 at 3.68 Å", "energy_meV_per_magnetic_atom": 10.5}, {"order": "spins opposed in half of the Ag–Ag pairs at 3.63 Å and none at 3.68 Å", "energy_meV_per_magnetic_atom": 12.0}, {"order": "spins opposed in 2/3 of the Ag–Ag pairs at 3.63 Å and 1/3 at 3.68 Å", "energy_meV_per_magnetic_atom": 13.6}, {"order": "spins opposed in all of the Ag–Ag pairs at 3.63 Å and none at 3.68 Å", "energy_meV_per_magnetic_atom": 23}]}, "ground_state": {"method": "r²SCAN", "program": "dft", "energy_above_hull_meV_per_atom": 18}, "notes_on_the_results": {"notes": ["By their coarse meshes of k-points, the list's energies can be several meV off.", "The polarisation is averaged over about 0.1 eV, and is negative since it favours the minority spin.", "This is the lowest state found from 11 collinear starts. The list's distances and energies, per Ag, are from rougher runs with fewer k-points, on the structure relaxed from parallel spins. With the two compared states relaxed and with the full k-points, the best other state lies 6.9 meV per Ag higher. The list leaves out further states, from +18.5 up.", "It is a half-metal, with its gap in the majority spin."]}}